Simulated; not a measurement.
{"formula": "Hf2AsSe2", "space_group": "R-3m", "property": "Bader charges", "method": {"name": "r²SCAN+rVV10, with Bader's analysis of the density", "program": "our DFT code", "known_error": "In our tests on over 100 crystals, our DFT code's and VASP's mean charges of an element differed by 0.01 e in the median, and by about 0.3 e at most, in perchlorates, where our DFT code's match a calculation with all the electrons."}, "notes": ["A Bader charge is not an oxidation state: in a salt it's usually smaller, and in an alloy it also counts how the atoms share the space.", "Our own script averages the atoms' charges, and gives any maximum of the density on a bond between two like atoms of a non-metal or metalloid to those atoms.", "Electrons between the atoms, as in an electride, count as an atom's unless the density has a maximum there.", "The values leave out spin–orbit coupling."], "values": {"mean_charges_e": {"Hf": 1.89, "As": -1.74, "Se": -1.02}, "mean_basin_volumes_Å3": {"Hf": 13.5, "As": 25.0, "Se": 30.9}}, "structure": {"cell": {"a": 3.758, "c": 27.956}, "sites": [["Hf", "6c", 0, 0, 0.3901], ["As", "3a", 0, 0, 0], ["Se", "6c", 0, 0, 0.2211]], "relaxed_in": "r²SCAN+rVV10", "starting_structure": "a calculated one from the Alexandria database"}, "ground_state": {"method": "r²SCAN+rVV10", "program": "our DFT code", "energy_above_hull_meV_per_atom": 25, "magnetic_order": "none"}, "run_times": {"this_property": ["Our DFT code, r²SCAN+rVV10 single point with Bader charges (5 atoms, 784 k-points): 20 s on 4 vCPUs (AMD EPYC)."]}}